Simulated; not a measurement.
{"formula": "Ba4Mg(CN2)4F2", "space_group": "P2_1/c", "property": "elastic stiffness", "method": {"name": "r²SCAN, from the stresses under strains of about 1% with the atoms relaxed, at 0 K", "program": "dft", "known_error": "In our tests of r²SCAN on semiconductors and insulators without moments, the bulk modulus was typically 6% from the measured one (167 crystals), and the shear modulus 4%, mostly too high (57)."}, "notes": ["The constants are the independent ones, in Voigt's notation, with x along a and y in the plane of a and b.", "The first three moduli are a polycrystal's, as Hill's means of Reuss's and Voigt's bounds, and they give the sound speeds and the Debye temperature. The hydrostatic bulk modulus is a single crystal's, in the limit of zero pressure. The minimum conductivity is Cahill's estimate of what vibrations alone would carry in the same solid fully disordered, at high temperature, and isn't the crystal's.", "An elastically stable crystal can still have unstable vibrations.", "The remaining notes are on the crystal's structure and ground state.", "The gap in r²SCAN is typically 20 to 30% too narrow, by our tests."], "values": {"bulk_modulus_GPa": 67.8, "shear_modulus_GPa": 25.6, "young_modulus_GPa": 68.1, "poisson_ratio": 0.33, "elastically_stable": true, "elastic_constants_GPa": {"C11": 91.8, "C12": 48.2, "C13": 51.1, "C22": 94.0, "C23": 69.2, "C33": 90.6, "C44": 41.4, "C55": 33.1, "C66": 30.6, "C15": 4.0, "C25": -3.4, "C35": -1.5, "C46": -4.8}, "density_g_per_cm3": 4.47, "hydrostatic_bulk_modulus_GPa": 67.5, "bulk_modulus_bounds_GPa": [67.5, 68.2], "shear_modulus_bounds_GPa": [22.9, 28.2], "universal_anisotropy_index": 1.2, "bulk_over_shear_modulus": 2.65, "young_moduli_along_x_y_z_GPa": [60.1, 39.5, 36.0], "linear_compressibilities_along_x_y_z_per_TPa": [6.3, 4.33, 4.17], "longitudinal_sound_speed_km_per_s": 4.77, "transverse_sound_speed_km_per_s": 2.39, "mean_sound_speed_km_per_s": 2.68, "debye_temperature_K": 323, "minimum_lattice_thermal_conductivity_W_per_m_K": 0.87}, "structure": {"cell": {"a": 8.393, "b": 8.571, "c": 8.431, "beta": 109.19}, "sites": [["Ba", "4e", 0.2571, 0.1731, 0.7578], ["Ba", "4e", 0.2884, 0.6673, 0.9124], ["Mg", "2a", 0, 0, 0], ["C", "4e", 0.0068, 0.6439, 0.1446], ["C", "4e", 0.4242, 0.0552, 0.1597], ["N", "4e", 0.0014, 0.0427, 0.2555], ["N", "4e", 0.0136, 0.7481, 0.0473], ["N", "4e", 0.2821, 0.0024, 0.0897], ["N", "4e", 0.4362, 0.6122, 0.2674], ["F", "4e", 0.3707, 0.1298, 0.4981]], "relaxed_in": "r²SCAN", "starting_structure": "a calculated one from the Materials Project"}, "ground_state": {"method": "r²SCAN", "program": "dft", "energy_above_hull_meV_per_atom": 0, "magnetic_order": "none"}, "run_times": {"this_property": ["r²SCAN relaxation in a fixed cell for the elastic constants, 3 runs (38 atoms, 36 k-points, 5 steps): 1.9 to 2.0 min each on 4 vCPUs (Intel Xeon), summing to 5.9 min.", "r²SCAN relaxation in a fixed cell for the elastic constants, 6 runs (38 atoms, 36 k-points): from 17 s (1 step) to 58 s (5 steps) on 16 vCPUs, summing to 3.4 min.", "Together these used 78 vCPU-minutes."]}}